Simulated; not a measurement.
{"formula": "AgBi2Se3Cl", "space_group": "P2_1/m", "property": "point defect", "of": {"defect": "F on Se's site", "site": ["Se", "2e", 0.69, 0.25, 0.5884]}, "method": {"name": "r²SCAN+rVV10 supercell at one k-point, searched from several starting structures in PBEsol, corrected for its size, and set against HSE06's band edges", "program": "VASP 6.6.1, with our DFT code for the band edges and the permittivity, and pydefect 0.10.1 for the correction"}, "notes": ["Charges from +1 to −1 were calculated, in a supercell of 56 atoms whose images lie 11.5 Å apart. There, at one mean-value k-point, away from Γ, VASP relaxed 13 defect structures with PBEsol, and then, with r²SCAN+rVV10, the best at each charge that the defect held. A relaxation stops, often at its first step in the second functional, once it is predicted to gain under 4 meV more in the first or 8 meV in the second, and that gain is counted. One that runs out of steps may have up to 50 meV left. The size correction (after Kumagai and Oba) uses a static permittivity of 21 to 115 by axis. Of three sites it is on the one that is lowest at a charge of +1, by 0.13 and 0.22 eV in PBEsol. Its other charges were started only there, and on another site its levels may differ.", "Only the nearest neighbours are listed, so longer bonds may be left out.", "The remaining notes are on the crystal's structure and ground state.", "r²SCAN+rVV10 puts Cu's and Ag's filled d levels too high, so such a compound's gap is typically 0.6 to 1.1 eV too narrow, and can close.", "With spin–orbit coupling a gap in r²SCAN+rVV10 is usually too narrow, so it needn't be nearer the real one than the gap without."], "values": {"host_band_gap_eV": 1.1, "stable_charges": [1, 0], "transition_levels": [{"charges": "+1/0", "above_valence_band_eV": 1.1, "below_conduction_band_eV": 0.0, "kind": "shallow donor"}], "formation_energy_with_fermi_level_at_valence_band_top_eV": {"+1": -0.09, "0": 1.01, "-1": 2.52}, "formation_energy_with_fermi_level_in_mid_gap_eV": 0.46, "growth_for_these_energies": {"favours_the_defect": "most", "chemical_potentials_from_elements_at_0_K_eV": {"F": -3.45, "Se": -0.5}, "in_equilibrium_with": ["elemental Ag", "solid BiSeCl from the Materials Project", "solid BiF₃ from the Materials Project", "solid Bi₂Se₃ from the Materials Project"]}}, "structure": {"cell": {"a": 8.025, "b": 4.105, "c": 11.145, "beta": 104.13}, "sites": [["Ag", "2e", 0.0488, 0.25, 0.4136], ["Bi", "2e", 0.1912, 0.25, 0.9329], ["Bi", "2e", 0.5334, 0.25, 0.3425], ["Se", "2e", 0.0458, 0.25, 0.151], ["Se", "2e", 0.2024, 0.25, 0.6649], ["Se", "2e", 0.69, 0.25, 0.5884], ["Cl", "2e", 0.5948, 0.25, 0.9021]], "relaxed_in": "r²SCAN+rVV10", "starting_structure": "a measured one from the Crystallography Open Database"}, "ground_state": {"method": "r²SCAN+rVV10", "program": "our DFT code", "energy_above_hull_meV_per_atom": 0, "magnetic_order": "none"}, "notes_on_the_results": {"notes": ["Aligned by the mean electrostatic potential, HSE06's valence-band top lies 0.28 eV below r²SCAN+rVV10's, and its conduction-band bottom 0.13 eV above r²SCAN+rVV10's, whose gap is 0.70 eV with the supercell's settings. These values leave out spin–orbit coupling, which narrows the ground state's gap by 0.23 eV. Unless it is said below, a deep level stays put while those edges move, so its depth changes by that edge's shift.", "The level (+1/0) is shallow: no deeper state of its electron was found by a search that began in PBEsol, and a hydrogen-like model with a calculated band mass of 0.29 free-electron masses binds it by under 0.01 eV. No negative state was found to be stable in the gap (though the crossing (+1/−1) lies only 0.20 eV inside the conduction band).", "At a charge of +1, it has 3 Bi at 2.22 to 2.83 Å, where Se had 3 Bi at 2.72 to 2.95 Å and 2 Ag at 2.94 Å (of which 2 Ag are now 3.26 to 3.34 Å away), and lies 0.7 Å off the site.", "At a charge of −1 it or the atoms near it can rearrange, but the best such structure that was found misses being stable by 0.40 eV where it comes nearest: it has 2 Bi at 2.21 to 2.85 Å and 1 Ag at 2.78 Å, where Se had 3 Bi at 2.72 to 2.95 Å and 2 Ag at 2.94 Å (of which 1 Ag is now 3.74 Å away and 1 Bi is now 2.93 Å away), and lies 1.0 Å off the site, and one Bi atom has moved 0.7 Å towards the defect's site.", "Cl₂ and F₂ are taken as no richer than at 1000 K and 1 bar, and all else is at 0 K. With the Fermi level less than 0.09 eV above the valence-band top its energy is below zero, so it would form until it had pushed the Fermi level back."], "on_the_method": {"known_error": "Twenty donors' levels were 0.15 eV from measured ones on average, but the seven deeper than 0.1 eV were 0.4 off and the worst 1.4; formation energies were 0.5 eV off for Schottky and Frenkel pairs, nearly all in halides, and a like calculation of neutral oxygen vacancies was 0.8 eV off."}}, "run_times": {"this_property": ["Our DFT code, r²SCAN single point (14 atoms, 30 k-points): 15 s on 4 vCPUs (AMD EPYC).", "Our DFT code, r²SCAN single point (14 atoms, 120 k-points): 10 s on 16 vCPUs (AMD EPYC).", "Our DFT code, r²SCAN single point with band energies, 2 runs (14 atoms, 70 k-points): 16 s (bands at 79 k-points) and 20 s (bands at 134 k-points) on 16 vCPUs (AMD EPYC).", "Our DFT code, r²SCAN single point with band energies, 3 runs (14 atoms, 70 k-points): from 20 s (bands at 5 k-points) to 22 s (bands at 10 k-points) on 4 vCPUs (AMD EPYC), summing to 63 s.", "Our DFT code, HSE06 single point with band energies (14 atoms, 48 k-points, bands at 6 k-points): 5.1 min on 16 vCPUs (AMD EPYC).", "Our DFT code, HSE06 single point (14 atoms, 48 k-points): 3.6 min on 16 vCPUs (AMD EPYC).", "Our DFT code, r²SCAN single point with band energies (14 atoms, 70 k-points, bands at 4 k-points): 19 s on 4 vCPUs (AMD EPYC).", "Our DFT code, r²SCAN DFPT Γ-point phonons, permittivity and Born charges with their ground state (14 atoms, 70 k-points, 270-point k-mesh for the density and further k-points of its own for the field's response): 5.3 min on 16 vCPUs (AMD EPYC).", "Our DFT code, r²SCAN DFPT Γ-point phonons with their ground state (14 atoms, 240 k-points): 2.6 min on 16 vCPUs (AMD EPYC).", "pydefect, finite-size charge corrections, 12 runs: 2 to 4 s each on 4 vCPUs, summing to 32 s.", "Its runs, timed or not, include those on the perfect crystal, and any on an element, but not those behind its hull of competing phases."]}}